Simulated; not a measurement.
{"formula": "C10H14CuN4O12", "space_group": "P-1", "property": "effective masses", "method": {"name": "r²SCAN+rVV10 without spin–orbit coupling or phonons, as the bare bands' conductivity masses, averaged over each edge's carriers at 300 K", "program": "The DFT code and BoltzTraP2 26.3.1"}, "notes": ["A carrier's mass is the harmonic mean over directions.", "The distance to the next band is the least at one k-point, among the states within 0.1 eV of the edge.", "A density-of-states mass is that of one band with both spins which would hold as many carriers.", "The moments are held in their order, which a real crystal may have lost at 300 K. Another order, even of nearly the same energy, can halve or double a heavy mass.", "Values are capped at 50 mₑ. A heavier mass is only rough, and the interpolation's noise can make it far too light.", "Coordinates of k are in the reciprocal axes of the conventional cell.", "The remaining notes are on the crystal's structure and ground state.", "r²SCAN binds monovalent Cu in oxides too weakly against divalent Cu and the metal, by about 0.1 eV for each Cu atom in our test against measurement. So it makes Cu₂O unstable against CuO and Cu, though the real one is stable.", "Without a U, the gap in r²SCAN+rVV10 of a compound with moments on an open d shell can be several times too narrow.", "r²SCAN+rVV10 can choose the wrong magnetic order, or give one to a crystal that really has none."], "caution": "Some of these results are doubtful; see the notes after them.", "structure": {"cell": {"a": 4.953, "b": 6.28, "c": 13.725, "alpha": 93.43, "beta": 105.84, "gamma": 113.66}, "sites": [["Cu", "1a", 0, 0, 0], ["C", "2i", 0.0674, 0.8761, 0.1925], ["C", "2i", 0.1527, 0.794, 0.6199], ["C", "2i", 0.2536, 0.92, 0.295], ["C", "2i", 0.269, 0.2583, 0.8657], ["C", "2i", 0.4527, 0.9212, 0.7029], ["O", "2i", 0.0774, 0.6838, 0.9103], ["O", "2i", 0.0768, 0.3368, 0.3595], ["O", "2i", 0.1636, 0.836, 0.5291], ["O", "2i", 0.3296, 0.4024, 0.6177], ["O", "2i", 0.3467, 0.233, 0.9599], ["O", "2i", 0.4564, 0.3815, 0.8243], ["N", "2i", 0.2411, -0.001, 0.137], ["N", "2i", 0.4716, 0.8797, 0.7994], ["H", "2i", 0.0497, 0.2606, 0.5271], ["H", "2i", 0.131, 0.4499, 0.1132], ["H", "2i", 0.1921, 0.8501, 0.3595], ["H", "2i", 0.2258, 0.6507, 0.9626], ["H", "2i", 0.2941, 0.7785, 0.8268], ["H", "2i", 0.3644, 0.3866, 0.6901], ["H", "2i", 0.4643, 0.5142, 0.389]], "relaxed_in": "r²SCAN+rVV10", "starting_structure": "a measured one from the Crystallography Open Database"}, "values": {"electron_mass_mₑ": "over 50", "electron_masses_by_direction_mₑ": {"at 14° from a": 26, "at 10° from b": "over 50", "at 3° from the normal to the ab plane": "over 50"}, "electron_density_of_states_mass_mₑ": 9.1, "effective_density_of_conduction_states_at_300_K_per_cm3": 6.9e+20, "conduction_bottom_at": "zone-boundary point k = (0, 0, 0.5)", "distance_to_the_next_conduction_band_of_its_spin_eV": 1.36, "distance_to_the_conduction_bottom_of_the_other_spin_eV": 1.41, "hole_mass_mₑ": 43, "hole_masses_by_direction_mₑ": {"at 4° from a": 17, "at 14° from the normal to the ac plane": "over 50", "at 2° from the normal to the ab plane": "over 50"}, "hole_density_of_states_mass_mₑ": 10, "effective_density_of_valence_states_at_300_K_per_cm3": 7.9e+20, "valence_top_at": "zone-boundary point k = (0, 0, 0.5)", "distance_to_the_next_valence_band_of_its_spin_eV": 0.45, "distance_to_the_valence_top_of_the_other_spin_eV": 0.07}, "ground_state": {"method": "r²SCAN+rVV10", "program": "dft", "energy_above_hull_meV_per_atom": 147, "magnetic_order": "ferromagnetic", "kind_of_order_is_decided_in_this_method": false}, "notes_on_the_results": {"notes": ["Electrons, whose edge lies at the zone-boundary point k = (0, 0, 0.5): 25.9 mₑ at 14° from a, 63 at 10° from b and 350 at 3° from the normal to the ab plane, with a harmonic mean of 52. Their density-of-states mass, that of one band with both spins which would hold as many carriers as all their valleys do, is 9.14 mₑ. At the edge's own wavevector, the next band of its spin lies 1.66 eV higher. Among the states within 0.1 eV of the edge, that vertical distance falls to about 1.36 eV. The other spin's edge lies about 1.41 eV higher.", "Holes, whose edge lies at the zone-boundary point k = (0, 0, 0.5): 17.0 mₑ at 4° from a, 100 at 14° from the normal to the ac plane and over 650 at 2° from the normal to the ab plane, with a harmonic mean of 42.8. Their density-of-states mass, that of one band with both spins which would hold as many carriers as all their valleys do, is 9.95 mₑ. At the edge's own wavevector, the next band of its spin lies 0.61 eV lower. Among the states within 0.1 eV of the edge, that vertical distance falls to about 0.45 eV. The other spin's edge lies about 0.07 eV lower.", "HSE06 puts the valence top at zone-boundary point k = (0.5, 0, −0.5), so the holes' masses may differ from these.", "The gap of these bands, 1.87 eV, is well under HSE06's, 4.27, but HSE06 can overstate the gaps of such compounds, so either may be the nearer.", "The remaining notes are on the crystal's structure and ground state.", "Its volume ends 8% smaller than in the measured structure from which it began. The calculation leaves out thermal and zero-point expansion.", "The magnetic order is undecided, since the lowest states are too close to rank with confidence.", "The gap depends on the order: in r²SCAN+rVV10 and on the same k-points, another state, with opposed spins and no net moment, has a gap that is 0.06 eV wider."], "on_the_method": {"known_error": "We have no test on magnets or on crystals of molecules or on bands as narrow as its electrons' and holes', whose masses depend strongly on the functional, and whose real carriers often hop as small polarons."}}, "run_times": {"this_property": ["r²SCAN+rVV10 single point with band energies, 4 runs (41 atoms, 128 k-points, spin-polarised): from 40 s (bands at 24 k-points) to 2.8 min (bands at 320 k-points) on 16 vCPUs (Intel Xeon), summing to 6.3 min.", "BoltzTraP2, band interpolation and Boltzmann transport (41 atoms, 3 bands, 91 irreducible k-points): 4 s on 4 vCPUs (AMD EPYC).", "Together these used 1.7 vCPU-hours."]}}